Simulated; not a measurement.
{"formula": "Fr2KAmCl6", "space_group": "Fm-3m", "property": "band gap", "method": {"name": "HSE06, without phonons or spin–orbit coupling", "program": "our DFT code", "known_error": "We have no test on such magnets, and in our tests on four magnetic dioxides of actinides HSE06 missed the measured gap by 0.3 eV on average."}, "notes": ["The least direct gap is taken within one spin.", "With americium this gap may depend on the code: in our one test, of its diiodide, VASP's was 0.4 eV narrower than our DFT code's.", "Spin–orbit coupling, which is left out, splits a partly filled f shell, and may change this gap markedly.", "The remaining notes are on the crystal's structure and ground state.", "Nearly all the compounds of Am and Fr from which the hull is built are copies of like elements' compounds, so a missing competing phase is likelier than usual.", "A partly filled 5f shell has several states in r²SCAN, and a calculation can end in one that is up to 0.1 eV per atom above the lowest, with another gap and another ranking of the magnetic orders. In our tests against measurement, r²SCAN bound trivalent americium too weakly, by about 0.8 eV for each Am atom, and tetravalent by 0.4. So it can make americium divalent where it really isn't.", "The ground state's moments on americium are the spins alone, without the orbital moments that spin–orbit coupling brings. In trivalent americium, the usual kind, the orbital moment cancels the spin, so americium may really have no moment.", "r²SCAN puts the filled 5f levels of americium too high and the empty ones too low, so the real gap may be much wider than r²SCAN's, as it was by 1.5 to 2 eV in our tests of three dioxides.", "r²SCAN+rVV10 can choose the wrong magnetic order, or give one to a crystal that really has none."], "caution": "The crystal's structure or ground state is in some doubt; see the notes after the results.", "structure": {"cell": {"a": 11.238}, "sites": [["Fr", "8c", 0.25, 0.25, 0.25], ["K", "4a", 0, 0, 0], ["Am", "4b", 0.5, 0.5, 0.5], ["Cl", "24e", 0.2609, 0, 0]], "relaxed_in": "r²SCAN+rVV10", "starting_structure": "a guess, made by putting other elements into another crystal's structure, with its cell estimated from like compounds, by learned potentials and a fit to DFT's volumes"}, "values": {"band_gap_eV": 3.1, "gap_type": "indirect", "valence_top_at": "Γ", "conduction_bottom_at": "L", "least_direct_gap_eV": 3.19, "least_direct_gap_at": "Γ", "band_gap_with_spin_orbit_eV": null}, "ground_state": {"method": "r²SCAN+rVV10", "program": "our DFT code", "energy_above_hull_meV_per_atom": 12, "band_gap_eV": 0.66, "band_gap_with_spin_orbit_eV": 0.48, "magnetic_order": "ferromagnetic", "kind_of_order_is_decided_in_this_method": false}, "notes_on_the_results": {"notes": ["Both edges belong to the majority spin.", "HSE06 with spin–orbit coupling isn't set up here for magnets. The change that the coupling makes in r²SCAN+rVV10 would leave a gap of 2.92 eV, but what it does to this partly filled shell there needn't hold in HSE06.", "The remaining notes are on the crystal's structure and ground state.", "The magnetic order is undecided, since the lowest states are too close to rank with confidence. The spins lie 7.9 Å or more apart and hardly couple, so they would be paramagnetic at all but the lowest temperatures.", "A distortion to a lower symmetry strains the crystal by up to 1.5%, which is averaged out in the structure that is given."]}, "run_times": {"this_property": ["Our DFT code, HSE06 single point with band energies, 2 runs (10 atoms, 3×3×3 k-mesh, bands at 3 k-points, spin-polarised): 2.9 to 3.6 min each on 32 vCPUs (Intel Xeon).", "Our DFT code, PBEsol+U single point, 2 runs (10 atoms, 2×2×2 k-mesh, spin-polarised): 12 to 16 s each on 4 vCPUs (Intel Xeon).", "Our DFT code, PBEsol+U search for the lowest filling of the orbitals (10 atoms, 2×2×2 k-mesh, spin-polarised, light settings): 48 s on 4 vCPUs (Intel Xeon).", "Together these used 3.6 vCPU-hours."]}}